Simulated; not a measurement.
{"formula": "Bi2MoSbO8", "space_group": "Cmmm", "property": "surface energy and band edges", "of": {"face": "(1 1 2)", "termination": "2 O, with 2 O at 0.16 Å and Bi2MoSb at 0.90 Å beneath it as cut"}, "method": {"name": "r²SCAN+U (U = 2.7 eV on Mo) on a slab", "program": "dft"}, "notes": ["The cut breaks 6.5 Bi–O (2.25 to 2.39 Å), 3.3 Mo–O (2.10 Å) and 3.3 Sb–O (2.03 Å) bonds per nm², for the two new faces together.", "In the slab, the orbitals that have a U started from the crystal's own filling. The free atoms were slightly shaken. The outer ions' other fillings weren't searched, and one may lie lower.", "The slab is bare and stoichiometric. A learned potential (PET-OMat) chose its cut and starting positions, from which r²SCAN+U relaxed it.", "The values leave out spin–orbit coupling.", "The remaining notes are on the crystal's structure and ground state.", "The gap in r²SCAN+U may be too narrow, but a U on Mo or W can also open a gap in a crystal that is really a metal.", "r²SCAN+U can choose the wrong magnetic order, or give one to a crystal that really has none.", "A U can give moments to a compound with one d electron that really has none, as it does the metal SrVO₃, and VO₂, whose ions really pair."], "caution": "Some of these results are doubtful; see the notes after them.", "structure": {"cell": {"a": 7.128, "b": 7.236, "c": 6.557}, "sites": [["Bi", "4k", 0, 0, 0.2512], ["Mo", "2b", 0.5, 0, 0], ["Sb", "2c", 0.5, 0, 0.5], ["O", "4g", 0.2423, 0, 0], ["O", "4h", 0.2184, 0, 0.5], ["O", "8n", 0, 0.3266, 0.2569]], "relaxed_in": "r²SCAN+U (U = 2.7 eV on Mo)", "starting_structure": "a calculated one from the Alexandria database", "slab": {"atoms": 96, "thickness_A": 11.0, "surface_cell": {"a": 10.16, "b": 13.05, "gamma": 67.8}}}, "values": {"surface_energy_J_per_m2": null, "ionisation_energy_eV": null, "electron_affinity_eV": null}, "ground_state": {"method": "r²SCAN+U", "program": "dft", "energy_above_hull_meV_per_atom": 143, "magnetic_order": "antiferromagnetic"}, "notes_on_the_results": {"notes": ["The slab, or the cell that it's set against, may not have kept the crystal's state of spins and orbitals. So its figures are unreliable, and none is given as a value."], "on_the_method": {"known_error": "None applies, since it gives no value."}}, "run_times": {"this_property": ["The learned potential PET-OMat, first guess at the structure, which DFT may not use (24 atoms): 11 s on 4 vCPUs (Intel Xeon).", "The learned potential PET-OMat, screening and relaxations of candidate slabs, 4 runs: from 2.1 min (at most 96 atoms, 1 face) to 8.8 min (at most 96 atoms, 8 faces) on 16 vCPUs, summing to 19 min.", "r²SCAN+U relaxation in a fixed cell, 7 runs (spin-polarised): from 43 s (24 atoms, 36 k-points, 8 steps) to 12 min (120 atoms, 4 k-points, cell with vacuum, 14 steps) on 16 vCPUs, summing to 27 min.", "r²SCAN+U single point, 8 runs (spin-polarised): from 9 s (24 atoms, 60 k-points) to 5.6 min (120 atoms, 6 k-points, cell with vacuum) on 16 vCPUs, summing to 17 min.", "r²SCAN+U single point (24 atoms, 36 k-points, spin-polarised): 15 s on 4 vCPUs (AMD EPYC).", "r²SCAN+U single point (120 atoms, 42 k-points, spin-polarised, cell with vacuum): 22 min on 32 vCPUs (Intel Xeon).", "r²SCAN+U single point with band energies (120 atoms, 6 k-points, bands at 17 k-points, spin-polarised, cell with vacuum): 6.3 min on 16 vCPUs (AMD EPYC).", "r²SCAN+U single point with band energies (24 atoms, 3×3×3 k-mesh, bands at 1 k-point, spin-polarised): 30 s on 4 vCPUs (Intel Xeon).", "HSE06 single point with band energies, 2 runs (24 atoms, 3×3×3 k-mesh, bands at 4 k-points, spin-polarised): 33 to 41 s each on 16 vCPUs (AMD EPYC).", "PBEsol+U single point, 2 runs (24 atoms, 2×2×2 k-mesh, spin-polarised): 10 to 11 s each on 4 vCPUs (AMD EPYC).", "PBEsol+U search for the lowest filling of the orbitals (24 atoms, 2×2×2 k-mesh, spin-polarised, light settings): 10 s on 4 vCPUs (AMD EPYC).", "Together these used 30 vCPU-hours.", "These runs were for 4 cuts of its faces together."]}}